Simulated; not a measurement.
{"conductor": "Mo (bcc)", "grain_boundary": "asymmetric 52.2° boundary (3 -4 0)/(2 -11 10) (Σ75)", "guest": "S", "series": ["S at the asymmetric 52.2° boundary (3 -4 0)/(2 -11 10) (Σ75) of Mo (bcc)", "1.34 guests per nm² at the asymmetric 52.2° boundary (3 -4 0)/(2 -11 10) (Σ75) of Mo (bcc)"], "method_of_the_energies": "Plane-wave PAW DFT in our DFT code, at 0 K, without vibrations or spin–orbit coupling. The periodic cell has 294 atoms, and two boundaries about 16 Å apart, which an inversion makes alike. r²SCAN relaxed its atoms (to 0.015 eV/Å, on a coarser mesh, and without the program's test for saddles) and its third vector. The energies are single points on a mesh of 14 k-points in the whole zone, in a single layer along the normal, with a Gaussian smearing of 0.15 eV extrapolated to none, and with the search for lower electronic states on. Those in PBEsol and RPBE are on r²SCAN's structures, scaled evenly to each method's own bulk volume. The plane waves fade out smoothly around 540 eV in r²SCAN, 510 eV in PBEsol and 510 eV in RPBE. The segregation energy is the mean cost of moving a guest to the boundary from the perfect crystal, so a negative one favours the boundary. In the perfect crystal the guest has the lowest of 3 forms that r²SCAN relaxed, in holes that a learned potential proposed or in an atom's place. That cell is fixed, and has 144 sites and 64 k-points. Any of the host's atoms that are gained or lost count at the bulk's energy. The clean boundary has the same cutoffs and k-points.", "method_of_the_resistance": "Landauer transmission at zero bias between two semi-infinite perfect crystals, from plane-wave PAW DFT in our DFT code, in r²SCAN, PBEsol and LAK (the meta-GGA of Lebeda, Aschebrock and Kümmel), all on one structure. The junction's potential comes from a slab of 436 atoms, with about 15 Å or more of each crystal, k-points that span 38 Å or more, a Gaussian smearing of 0.1 eV and no search for lower electronic states. Each crystal's potential comes from a bulk run of its own. The plane waves fade out smoothly around 540 eV in r²SCAN, 510 eV in PBEsol and 570 eV in LAK. The conductance per area, G, is averaged over the electrons' energies at 300 K, with the atoms at rest, and is summed over 32 inequivalent k-points in r²SCAN, on a fixed mesh of 10×6. With G₁ and G₂ the perfect crystals' ballistic conductances, the specific resistance is 1/G − (1/G₁ + 1/G₂)/2, a formula that takes the arriving electrons' directions to be randomised. 1 fΩ m² is 10⁻¹⁵ Ω m². The junction is one boundary of the periodic cell, cut midway to the next on each side, and not relaxed again. The program's second, refined self-consistent run was left out.", "structure_found_by": "The clean boundary is the lowest that r²SCAN relaxed after a search on learned potentials. Each of its repeats was given 2 guests. 2 independent searches, and one more from their best, made 3,069 trials on the learned NEP89 and PET-MAD-XS, many with annealing, that varied the guests' places and the host's atoms. The learned PET-MAD ranked the best, and another learned potential annealed the lowest again. r²SCAN relaxed 6 candidates, and this is the lowest that ended soundly, as the relaxation's mesh ranked them. No larger repeat was tried, and the search kept the boundary to a layer about 10 Å thick. The host could rebuild, so the added resistance includes any change of the host's own form, and the segregation energy any gain that the clean boundary's search had missed.", "tests": "For three lone O and C atoms at such boundaries in Ru and Cu, finer meshes at the boundary changed the segregation energy by at most 0.025 eV (2.5%). A finer sum over k-points, with 15 Å of each crystal in place of 11, changed the added resistance by at most 3% of itself. Thicker grains weren't tested with a guest. Without one, grains about 1.7 times as thick changed the resistance by 7% in MoSi2, by 4% in Cu and by under 2% in seven other conductors. On 15 ordered grain boundaries in 11 conductors, 25 Å of each crystal in the slab changed the resistance by at most 0.5%. As a second code, SIESTA with TBtrans repeated 21 of our smaller general boundaries and faults in PBEsol, on the same structures and by the same formula. Of those, 9 had guests, and all were drawn at random. Our DFT code's whole resistance differed from SIESTA's by a median 0.9%, and by at most 19%.", "lab_check": "We found no usable measurement of what a known amount of an impurity adds to a boundary's resistance. On elemental metals' clean boundaries this method missed its lab check, as in earlier studies, since real polycrystals resisted up to several times as much. These energies haven't been compared with measurements.", "geometry": {"chosen": "At random, from the boundaries with unlike planes on the two sides that fit a small periodic cell, are turned by over 15° and lie over 10° from a symmetric one, leaving out those near Σ3 to Σ11. It stands for a general boundary, but isn't a draw from a real film's.", "lower grain": {"plane": "(3 -4 0)", "along_x": "[0 0 -1]"}, "upper grain": {"plane": "(2 -11 10)", "along_x": "[-1 -2 -2]"}, "disorientation_deg": 52.2, "that_smallest_equivalent_rotation's_axis_from_the_boundary's_normal_deg": 90, "sigma": 75, "largest_strain_of_either_grain_in_the_plane_percent": 0.0, "r²SCAN_lattice_constants_A": [3.151, 3.151, 3.151]}, "guests_per_nm2": 1.34, "segregation_energy_eV": {"r²SCAN": -3.03, "PBEsol": -2.75, "RPBE": -2.68}, "resistance": {"r²SCAN": {"specific_resistance_fOhm_m2": 1.0, "conductance_per_fOhm_m2": 0.5396, "perfect_crystal's_ballistic_conductance_per_fOhm_m2": {"lower grain": 1.19, "upper grain": 1.17}, "percent_of_channels_reflected": {"lower grain": 54.5, "upper grain": 53.8}, "percent_that_must_reflect_for_want_of_a_channel_at_the_same_wavevector_of_this_cell": {"lower grain": 6.0, "upper grain": 4.0}, "change_in_the_resistance_on_every_other_k_point_percent": -0.5}, "PBEsol": {"specific_resistance_fOhm_m2": 0.959, "conductance_per_fOhm_m2": 0.5614, "perfect_crystal's_ballistic_conductance_per_fOhm_m2": {"lower grain": 1.22, "upper grain": 1.21}, "percent_of_channels_reflected": {"lower grain": 54.2, "upper grain": 53.5}, "percent_that_must_reflect_for_want_of_a_channel_at_the_same_wavevector_of_this_cell": {"lower grain": 5.0, "upper grain": 4.0}, "change_in_the_resistance_on_every_other_k_point_percent": -0.4}, "LAK": {"specific_resistance_fOhm_m2": 1.07, "conductance_per_fOhm_m2": 0.5133, "perfect_crystal's_ballistic_conductance_per_fOhm_m2": {"lower grain": 1.15, "upper grain": 1.13}, "percent_of_channels_reflected": {"lower grain": 55.2, "upper grain": 54.5}, "percent_that_must_reflect_for_want_of_a_channel_at_the_same_wavevector_of_this_cell": {"lower grain": 6.0, "upper grain": 4.0}, "change_in_the_resistance_on_every_other_k_point_percent": -0.4}}, "its_range_across_methods_as_percent_of_their_mean": 10.8, "resistivity_that_one_such_boundary_across_a_line_every_10_nm_would_add_uOhm_cm": {"r²SCAN": 10.0, "PBEsol": 9.59, "LAK": 10.7}, "the_clean_boundary": {"r²SCAN_energy_J_m2": 2.03, "specific_resistance_fOhm_m2": {"r²SCAN": 0.945, "PBEsol": 0.906, "LAK": 0.999}}, "added_resistance": {"fOhm_m2": {"r²SCAN": 0.06, "PBEsol": 0.053, "LAK": 0.069}, "as_percent_of_the_clean": {"r²SCAN": 6.3, "PBEsol": 5.8, "LAK": 6.9}, "agreement": "Every method has the resistance rise.", "fOhm_m2_on_every_other_k_point": {"r²SCAN": 0.058, "PBEsol": 0.05, "LAK": 0.067}}, "the_boundary": {"about": "In r²SCAN, against the perfect crystal with as many atoms. An atom is disturbed if its dozen or so nearest neighbours lie, as a root mean square, over 0.27 Å from their places on either side. Those counts, the distances and the holes are of the host's atoms alone. A guest's neighbours reach to 1.25 times its shortest bond to another element, allowing for the atoms' sizes.", "guests": [{"height_over_the_boundary's_plane_A": 0.7, "neighbours_A": [["Mo", 2.36], ["Mo", 2.41], ["Mo", 2.42], ["Mo", 2.43], ["Mo", 2.46], ["Mo", 2.47], ["Mo", 2.75], ["Mo", 2.83]], "Voronoi_volume_A3": 13.1, "Bader_charge_e": -1.24}, {"height_over_the_boundary's_plane_A": 0.7, "neighbours_A": [["Mo", 2.32], ["Mo", 2.33], ["Mo", 2.44], ["Mo", 2.48], ["Mo", 2.51], ["Mo", 2.57], ["Mo", 2.62]], "Voronoi_volume_A3": 13.6, "Bader_charge_e": -1.21}], "the_guest_in_the_bulk": {"sort": "in an atom's place", "neighbours_A": [["Mo", 2.56], ["Mo", 2.56], ["Mo", 2.58], ["Mo", 2.59], ["Mo", 2.86], ["Mo", 2.86], ["Mo", 2.89], ["Mo", 2.89], ["Mo", 2.95], ["Mo", 3.17], ["Mo", 3.19], ["Mo", 3.19]], "Voronoi_volume_A3": 15.5, "Bader_charge_e": -1.05}, "host's_atoms_gained_by_each_repeat": -2, "with_the_guests": {"repeat's_area_A2": 148.9, "excess_volume_A3_per_A2": 0.35, "disturbed_atoms_per_nm2": 31.6, "thickness_of_their_layer_A": 5.4, "change_in_pairs_within_3.8_A_per_nm2": {"Mo–Mo": -8.7}, "shortest_distances_A": {"Mo–Mo": {"here": 2.44, "in_the_bulk": 2.73}}, "roomiest_hole's_distance_to_its_atoms_A": {"here": 2.41, "in_the_bulk": 1.76}}, "clean": {"repeat's_area_A2": 148.9, "excess_volume_A3_per_A2": 0.23, "disturbed_atoms_per_nm2": 31.6, "thickness_of_their_layer_A": 5.2, "change_in_pairs_within_3.8_A_per_nm2": {"Mo–Mo": -7.4}, "shortest_distances_A": {"Mo–Mo": {"here": 2.39, "in_the_bulk": 2.73}}, "roomiest_hole's_distance_to_its_atoms_A": {"here": 2.23, "in_the_bulk": 1.76}}}, "structure": {"repeat_in_the_plane_A": [[9.4523, 0.0, 0.0], [-3.1508, 15.7539, 0.0]], "lower_crystal": {"fills_the_heights_below_A": -0.158, "vectors_A": [[-3.1508, 0.0, 0.0], [0.0, -15.7539, 0.0], [1.5754, -2.2055, 0.3151]], "atoms_A": [["Mo", 1.575, 7.877, 0.0]]}, "atoms_between_A": [["Mo", 1.578, 7.879, -0.004], ["Mo", -1.575, 7.877, 0.0], ["Mo", 4.724, 7.875, 0.004], ["Mo", 0.027, 5.663, 0.306], ["Mo", 3.176, 5.66, 0.311], ["Mo", 6.328, 5.665, 0.312], ["Mo", 1.608, 3.452, 0.615], ["Mo", 4.758, 3.456, 0.62], ["Mo", 7.909, 3.451, 0.622], ["Mo", 3.163, 1.247, 0.933], ["Mo", 0.014, 1.249, 0.936], ["Mo", 6.316, 1.245, 0.944], ["Mo", 1.559, 14.808, 1.272], ["Mo", -1.597, 14.812, 1.274], ["Mo", 4.708, 14.811, 1.281], ["Mo", -0.041, 12.63, 1.582], ["Mo", 6.258, 12.626, 1.589], ["Mo", 3.111, 12.628, 1.592], ["Mo", 1.534, 10.413, 1.888], ["Mo", -1.614, 10.424, 1.888], ["Mo", 4.688, 10.414, 1.897], ["Mo", 3.15, 8.182, 2.191], ["Mo", -0.013, 8.182, 2.194], ["Mo", 6.296, 8.189, 2.204], ["Mo", 7.912, 5.974, 2.52], ["Mo", 1.617, 5.971, 2.522], ["Mo", 4.762, 5.971, 2.529], ["Mo", 3.21, 3.782, 2.81], ["Mo", 6.358, 3.79, 2.812], ["Mo", 0.06, 3.791, 2.814], ["Mo", 4.764, 1.551, 3.108], ["Mo", 7.915, 1.551, 3.125], ["Mo", 1.603, 1.55, 3.13], ["Mo", -0.046, 15.109, 3.503], ["Mo", 6.25, 15.105, 3.527], ["Mo", 3.112, 15.1, 3.534], ["Mo", 1.501, 12.952, 3.811], ["Mo", -1.651, 12.973, 3.813], ["Mo", 4.645, 12.975, 3.838], ["Mo", -0.087, 10.767, 4.058], ["Mo", 3.07, 10.76, 4.068], ["Mo", 6.218, 10.76, 4.068], ["Mo", 1.548, 8.477, 4.335], ["Mo", -1.601, 8.501, 4.361], ["Mo", 4.734, 8.472, 4.37], ["Mo", 0.084, 6.255, 4.764], ["Mo", 6.364, 6.27, 4.775], ["Mo", 3.232, 6.226, 4.789], ["Mo", 8.01, 4.089, 5.017], ["Mo", 4.856, 4.066, 5.028], ["Mo", 1.702, 4.088, 5.042], ["Mo", 3.278, 1.873, 5.197], ["Mo", 6.423, 1.884, 5.206], ["Mo", 0.098, 1.873, 5.224], ["Mo", 1.42, 15.404, 5.764], ["Mo", -1.77, 15.377, 5.865], ["Mo", 4.551, 15.392, 5.989], ["Mo", -0.185, 13.319, 6.123], ["Mo", 6.069, 13.255, 6.126], ["Mo", 2.933, 13.277, 6.187], ["Mo", -1.74, 11.135, 6.222], ["Mo", 4.536, 11.042, 6.231], ["Mo", 1.393, 11.074, 6.238], ["Mo", 3.041, 8.759, 6.329], ["Mo", -0.053, 8.827, 6.379], ["Mo", 6.296, 8.907, 6.485], ["Mo", 7.993, 6.481, 6.939], ["Mo", 4.83, 6.394, 7.099], ["Mo", 1.764, 6.505, 7.198], ["Mo", 6.599, 4.242, 7.261], ["Mo", 1.904, 1.896, 7.265], ["Mo", 0.333, 4.293, 7.281], ["Mo", 3.433, 4.165, 7.301], ["Mo", 5.132, 1.881, 7.307], ["Mo", 8.281, 2.159, 7.381], ["Mo", 4.218, 8.965, 8.46], ["S", 0.056, 7.648, 8.483], ["Mo", 5.847, 11.139, 8.496], ["Mo", 1.62, 9.563, 8.505], ["S", 6.343, 7.768, 8.513], ["Mo", -1.045, 10.258, 8.516], ["Mo", -2.041, 13.272, 8.536], ["Mo", 0.535, 12.438, 8.562], ["Mo", 3.159, 11.783, 8.569], ["Mo", 4.697, 13.972, 8.649], ["Mo", 2.053, 14.754, 8.665], ["Mo", -0.565, 15.45, 8.792], ["Mo", -0.072, 0.349, 9.033], ["Mo", 6.663, 1.078, 9.284], ["Mo", 3.906, 1.973, 9.472], ["Mo", 1.32, 2.763, 9.52], ["Mo", 5.513, 4.131, 9.638], ["Mo", 8.162, 3.418, 9.641], ["Mo", 2.911, 4.972, 9.73], ["Mo", 0.323, 5.656, 9.852], ["Mo", 7.185, 6.235, 10.035], ["Mo", 4.577, 7.014, 10.22], ["Mo", 2.082, 7.799, 10.341], ["Mo", 6.298, 9.272, 10.517], ["Mo", -0.541, 8.605, 10.55], ["Mo", 3.662, 10.089, 10.684], ["Mo", 1.033, 10.817, 10.742], ["Mo", -1.608, 11.525, 10.774], ["Mo", 5.227, 12.273, 10.843], ["Mo", 2.567, 13.005, 10.891], ["Mo", -0.056, 13.736, 10.944], ["Mo", -2.687, 14.45, 11.047], ["Mo", 4.105, 15.145, 11.181], ["Mo", 4.597, 0.129, 11.315], ["Mo", 1.947, 0.859, 11.423], ["Mo", 8.78, 1.586, 11.539], ["Mo", 6.131, 2.322, 11.678], ["Mo", 3.504, 3.09, 11.797], ["Mo", 0.892, 3.818, 11.889], ["Mo", 7.728, 4.523, 12.016], ["Mo", 5.112, 5.267, 12.113], ["Mo", 2.492, 6.013, 12.241], ["Mo", -0.111, 6.737, 12.37], ["Mo", 6.738, 7.488, 12.477], ["Mo", 4.133, 8.233, 12.587], ["Mo", 1.516, 8.992, 12.711], ["Mo", -1.118, 9.74, 12.835], ["Mo", 5.737, 10.463, 12.891], ["Mo", 3.103, 11.21, 12.993], ["Mo", 0.465, 11.952, 13.075], ["Mo", -2.166, 12.674, 13.143], ["Mo", 4.651, 13.396, 13.234], ["Mo", 2.01, 14.13, 13.332], ["Mo", -0.633, 14.851, 13.429], ["Mo", 6.18, 15.575, 13.536], ["Mo", 6.7, 0.553, 13.646], ["Mo", 4.054, 1.287, 13.752], ["Mo", 1.43, 2.017, 13.864], ["Mo", 8.258, 2.755, 13.972], ["Mo", 5.637, 3.492, 14.086], ["Mo", 3.017, 4.234, 14.196], ["Mo", 0.401, 4.965, 14.319], ["Mo", 7.238, 5.703, 14.426], ["Mo", 4.624, 6.445, 14.542], ["Mo", 2.015, 7.188, 14.657], ["Mo", -0.603, 7.93, 14.772], ["Mo", 6.232, 8.666, 14.881], ["Mo", 3.613, 9.412, 14.988], ["Mo", 0.987, 10.151, 15.099], ["Mo", -1.645, 10.885, 15.196], ["Mo", 5.183, 11.614, 15.293], ["Mo", 2.547, 12.346, 15.388], ["Mo", -0.093, 13.076, 15.485], ["Mo", -2.726, 13.801, 15.58]], "upper_crystal": {"fills_the_heights_above_A": 15.632, "vectors_A": [[-9.4523, 0.0, 0.0], [3.1508, -15.7539, 0.0], [-2.6256, 0.7352, 0.105]], "atoms_A": [["Mo", 0.424, -1.953, 15.58]]}}, "run_times": ["search for the boundary's low forms, on the learned potentials NEP89, PET-MAD-XS and PET-MAD, 3 runs: 4,781 to 4,814 s each on 32 vCPUs (AMD EPYC).", "anneals by molecular dynamics, and relaxations with a learned potential, and not DFT (294 atoms): 947 s on one shared H100.", "r²SCAN relaxation of a form of the boundary, in our DFT code, 6 runs (294 to 298 atoms): 277 to 1,776 s each on 32 vCPUs (AMD EPYC, Intel Xeon).", "r²SCAN single points of the grains' perfect crystals, in our DFT code, 2 runs (1 atoms): 7 to 11 s each on one H200.", "r²SCAN relaxation of the clean boundary, in our DFT code (294 atoms): 13 s on one H200.", "relaxations of the guest in the perfect crystal's holes, on the learned potential PET-MAD (145 atoms): 104 s on 32 vCPUs (AMD EPYC).", "r²SCAN relaxation of the guest in the perfect crystal, in our DFT code, 3 runs (144 to 145 atoms): 14 to 29 s each on one H200.", "r²SCAN single point of the perfect supercell, in our DFT code, 2 runs (144 atoms): 8 to 79 s each on one H200.", "r²SCAN single point of the guest in the perfect crystal, in our DFT code (144 atoms): 94 s on one H200.", "PBEsol relaxation of the bulk, in our DFT code (1 atoms): 7 s on 16 vCPUs (AMD EPYC).", "PBEsol single point of the guest in the perfect crystal, in our DFT code (144 atoms): 56 s on one H200.", "PBEsol single point of the perfect supercell, in our DFT code (144 atoms): 38 s on one H200.", "RPBE relaxation of the bulk, in our DFT code (1 atoms): 9 s on 16 vCPUs (AMD EPYC).", "RPBE single point of the guest in the perfect crystal, in our DFT code (144 atoms): 61 s on one H200.", "RPBE single point of the perfect supercell, in our DFT code (144 atoms): 38 s on one H200.", "r²SCAN single point of the bicrystal with its guests, in our DFT code (294 atoms): 171 s on one H100.", "PBEsol single point of the bicrystal with its guests, in our DFT code (294 atoms): 91 s on one H100.", "PBEsol single points of the grains' perfect crystals, in our DFT code (1 atoms): 12 s on one H200.", "RPBE single point of the bicrystal with its guests, in our DFT code (294 atoms): 110 s on one H100.", "RPBE single points of the grains' perfect crystals, in our DFT code (1 atoms): 12 s on one H200.", "r²SCAN single point of the bicrystal, in our DFT code (294 atoms): 154 s on one H200.", "PBEsol single point of the bicrystal, in our DFT code (294 atoms): 83 s on one H200.", "RPBE single point of the bicrystal, in our DFT code (294 atoms): 97 s on one H100.", "r²SCAN transmission in our DFT code (436 atoms): 890 s on one H100.", "PBEsol transmission in our DFT code (436 atoms): 751 s on one H100.", "LAK transmission in our DFT code (436 atoms): 944 s on one H100.", "r²SCAN transmission in our DFT code (436 atoms): 521 s on one H200.", "PBEsol transmission in our DFT code (436 atoms): 451 s on one H200.", "LAK transmission in our DFT code (436 atoms): 591 s on one H200.", "r²SCAN relaxation of the boundary with its guests taken out again, in our DFT code (290 atoms): 892 s on 32 vCPUs (Intel Xeon)."]}